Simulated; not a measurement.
{"formula": "SrSn3Te4", "space_group": "Cmmm", "property": "refractive index and optical absorption", "method": {"name": "r²SCAN with spin–orbit coupling, by independent particles, with the shift that would give HSE06's gap without the coupling, and without excitons, local fields or phonons", "program": "dft"}, "notes": ["Optical spectrum by independent particles, in the DFT code with r²SCAN and spin–orbit coupling, on the structure that r²SCAN+rVV10 relaxed, without excitons, local fields or phonons. Each transition is smeared by 0.1 eV, which limits how well an onset is placed.", "The remaining notes are on the crystal's structure and ground state.", "The ground state's two gaps alone don't show whether spin–orbit coupling has inverted the bands.", "With spin–orbit coupling a gap in r²SCAN+rVV10 is usually too narrow, unless the bands are inverted, so it needn't be nearer the real one than the gap without."], "caution": "Some of these results are doubtful; see the notes after them.", "structure": {"cell": {"a": 9.126, "b": 12.884, "c": 4.541}, "sites": [["Sr", "2a", 0, 0, 0], ["Sn", "2b", 0.5, 0, 0], ["Sn", "4f", 0.25, 0.25, 0.5], ["Te", "4h", 0.2579, 0, 0.5], ["Te", "4i", 0, 0.2541, 0]], "relaxed_in": "r²SCAN+rVV10", "starting_structure": "a calculated one from the Alexandria database"}, "values": {"refractive_index_at_589_nm": null, "onset_of_direct_absorption_at_1_per_μm_eV": null}, "ground_state": {"method": "r²SCAN+rVV10", "program": "dft", "energy_above_hull_meV_per_atom": 42, "magnetic_order": "none"}, "notes_on_the_results": {"notes": ["Since the unshifted direct gap with the coupling is so narrow, none of the figures in these notes is given as a value.", "Every transition is moved up by 0.14 eV, which without the coupling would make the least direct gap 0.53 eV, as in HSE06. The coupling narrows r²SCAN's least direct gap by 0.26 eV, to 0.13 eV, which the shift makes 0.27 eV. It narrows r²SCAN's band gap by 0.25 eV, and the same change turns the 0.50 eV in HSE06 into 0.25 eV.", "Averaged over polarisations, absorption reaches 1 per μm (10⁴ cm⁻¹) at 0.27 eV, which is 0.02 eV above the band gap of 0.25 eV, and 10 per μm at 1.12 eV. At 589 nm (2.10 eV) it is 74 per μm.", "All polarisations reach 1 per μm together, at 0.27 eV.", "Up to 7 eV, the mean ε₂, smoothed by 0.1 eV, has a peak of 33 at 2.1 eV.", "With the ions held, the mean permittivity is 29.22 in the static limit, for a long-wave index of 5.41 and a birefringence of 0.343. At 589 nm the mean refractive index is 4.78 (4.81 along a, 4.70 along b and 4.86 along c), with a birefringence of 0.161. That photon's energy lies above the direct gap, so the index there is the real part of a complex one, and can change fast with the wavelength. The mean index doesn't rise from 656 nm to 486, where it is 5.40 and 3.25, so it has no Abbe number.", "Sunlight (AM1.5G) offers 69.0 mA/cm² above the band gap of 0.25 eV, of which a film 500 nm thick on a mirror, with no reflection at its front, absorbs 66.0. With only the radiative loss of a perfect absorber with that gap, the film's efficiency would be 2.9%.", "Without the coupling, by the same functional and shift, absorption would reach 1 per μm at 0.57 eV, which is 0.07 eV above its band gap of 0.50 eV; the spread between polarisations would be 0.11 eV; at 589 nm the absorption would be 68 per μm and the index 4.94; the film's efficiency would be 13.8%.", "The shift exceeds the unshifted direct gap with the coupling, so the strength of the absorption near the edge is uncertain. With the coupling the unshifted direct gap is under 0.15 eV. In this sum one k-point at so narrow a gap stands for its whole cell of the mesh, or is missed, so the absorption near the edge and the permittivity can be out several times over.", "The remaining notes are on the crystal's structure and ground state.", "In r²SCAN+rVV10, a gap as narrow as this crystal's is often half the real one, or less."], "on_the_method": {"known_error": "Our tests don't cover a spectrum that fails its checks."}}, "run_times": {"this_property": ["r²SCAN single point, 2 runs (8 atoms): 7 s (32 k-points) and 10 s (128 k-points) on 4 vCPUs (AMD EPYC).", "r²SCAN single point with band energies (8 atoms, 96 k-points, bands at 102 k-points): 10 s on 16 vCPUs (AMD EPYC).", "r²SCAN single point with band energies, 2 runs (8 atoms, 96 k-points): 9 s (bands at 4 k-points) and 12 s (bands at 17 k-points) on 4 vCPUs (AMD EPYC).", "HSE06 single point with band energies (8 atoms, 54 k-points, bands at 3 k-points): 19 s on 16 vCPUs (AMD EPYC).", "r²SCAN+SOC single point with band energies (8 atoms, 54 k-points, with a search for the band edges over many further k-points): 12 s on 16 vCPUs (AMD EPYC).", "r²SCAN+SOC ground state and band symmetries (8 atoms, 96 k-points): 56 s on 16 vCPUs (AMD EPYC).", "r²SCAN+SOC single point with independent-particle optics (8 atoms, 96 k-points, 2,592-point k-mesh for the optics, 220 bands): 7.0 min on 16 vCPUs (AMD EPYC).", "r²SCAN single point with independent-particle optics (8 atoms, 96 k-points, 2,592-point k-mesh for the optics, 110 bands): 53 s on 16 vCPUs (AMD EPYC).", "r²SCAN single point with independent-particle optics (8 atoms, 120 k-points, 60-point k-mesh for the optics, 110 bands, k·p interpolation between the k-points): 70 s on 4 vCPUs (AMD EPYC).", "Together these used 2.6 vCPU-hours."]}}